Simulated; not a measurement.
{"title": "First ligand exchange, on amorphous SiO₂ with 4.1 OH per nm²: SiMe₃(NEt₂) binds at O–H and loses NEt₂ as HNEt₂", "sort": "first ligand exchange", "process": "Steps of this sort occur in an inhibitor's adsorption for area-selective deposition. These molecules and this surface are one of many combinations that were calculated for comparison, and need not be a working process.", "equation": "O–H* + SiMe₃(NEt₂) → O–SiMe₃* + HNEt₂", "notation": "A star marks what is bound to the surface. Me is methyl and NEt₂ is diethylamido.", "surface": "amorphous SiO₂ with 4.1 OH per nm²", "molecules": ["SiMe₃(NEt₂), (diethylamino)trimethylsilane", "HNEt₂, diethylamine"], "series": [{"series": "on several surfaces: SiMe₃(NEt₂) binds at X–H and loses NEt₂ as HNEt₂", "what_changes": "the surface", "here": "amorphous SiO₂ with 4.1 OH per nm²"}, {"series": "on amorphous SiO₂ with 4.1 OH per nm²: SiMe₃L binds at O–H and loses L as HL", "what_changes": "the ligand L", "here": "NEt₂"}, {"series": "on amorphous SiO₂ with 4.1 OH per nm²: a precursor of Si binds at O–H and loses NEt₂ as HNEt₂", "what_changes": "the rest of the precursor", "here": "SiMe₃(NEt₂)"}, {"series": "on amorphous SiO₂ with 4.1 OH per nm²: SiMe₃(NEt₂) binds at O–H and loses L as HL", "what_changes": "which ligand L reacts", "here": "NEt₂"}], "method": {"slab": "The slab was cut from a glass that the learned potential PET-MAD-S 1.6 quenched from the melt, and that r²SCAN+rVV10 relaxed to zero stress. Its lower part is held, and the cut bonds there are capped with H or OH. That potential chose which silanols to condense, and annealed the top, and r²SCAN+rVV10 then chose among several forms. This is one patch of 1.5 nm² of one glass, whose sites differ from each other and from other patches'. It has strained small rings, and hollows about 5 Å deep. For this record DFT relaxed all but the 34 held atoms of the slab's 101 (Si₂₉H₁₂O₆₀), in a periodic cell of 12.05 by 12.04 Å at 91° (1.45 nm²) that is 27.5 Å high.", "dft": "Plane-wave PAW DFT in our DFT code, with a cutoff of 540 eV (around which the plane waves fade out), the Γ point alone, Gaussian smearing of 0.01 eV and a dipole correction. Each gas is one molecule in a box, at the same cutoff. Structures were converged on r²SCAN+rVV10's own forces, to 0.03 eV/Å unless a doubt says otherwise, by our optimiser, in which a learned potential only chooses the next point. Each energy is then a single point with a search for lower electronic states, magnetic ones included. The values in HSE06-D3(BJ), rev-vdW-DF2, RPBE and ωB97M-V are such single points on r²SCAN+rVV10's structures, and not those methods' own minima or saddles. RPBE has no dispersion term, so can put a state that dispersion binds, as it does a large adsorbed molecule, far too high.", "search": "Paths were searched with the potential PET-MAD (PET-MAD-S 1.6, learned from r²SCAN without spin), with D3(BJ) added. From 7 choices of reacting atoms it relaxed 224 poses with the bonds half made, tried to climb from 33 of them to saddles, and drove the bonds from 20 other starts, and found 22 paths, repeats included. The choices were of these sorts: at an OH bonded to one Si, with that group's own hydrogen; at an OH bonded to one Si, whose proton is passed on by an OH bonded to one Si. A second learned potential made 184 further searches for saddles and relaxed 200 poses of the adsorbed gas. The path that is given began as the second potential's proposal. 5 of the lowest paths were then tried in DFT. The record gives one that runs downhill from the gas if there is one, and otherwise the lowest, preferring those without side reactions. Each saddle has a negative curvature in DFT, and was followed down on both sides. A lower path, or another reaction altogether, may exist. Any barrier between the gas and the path's start wasn't searched for in DFT.", "clusters": "A value “on a cluster” is the slab's in ωB97M-V, plus the named method's less ωB97M-V's on C7H23NOSi2, which is cut from each structure around the reacting atoms, with H on its 3 cut bonds. A gas is its own cluster. Those runs are our DFT code's, all-electron and scalar-relativistic, with the functionals in x2c-TZVPPall with added diffuse functions, and with no counterpoise correction. CCSD(T) is on restricted Hartree–Fock orbitals, with a frozen core and frozen natural orbitals, in x2c-TZVPPall, and MP2 adds the step to x2c-QZVPPall with diffuse functions, without extrapolating. Whatever the cluster leaves out, such as most of a molecule's binding by dispersion, stays the hybrid's. As a test of the cut, the change from r²SCAN+rVV10 to ωB97M-V in the reaction energy differs by 0.02 eV between cluster and slab, or 2% of that value.", "zero_point_terms": "They are harmonic, from the vibrations of 10 atoms at and around the reacting bonds, with all the others held. Each is for r²SCAN+rVV10's own states, and needn't suit a method whose value is between others. None is given for a value whose free molecule isn't wholly among those atoms. ", "warnings": "The optimiser's points go through the program's interface for dynamics, which can warn of a trajectory's energy whenever the search jumps to an unrelated structure. A real change of electronic state at a given structure shows against its single point, and is then listed as a doubt."}, "known_errors": ["This sort of step missed our check against measurements. Against 4 measured apparent activation energies, of silanes with silica's OH and of water with Al–CH₃, with zero-point terms added, r²SCAN+rVV10 was off by 0.27 eV on average (31% of their mean size), and too low in 2. On the same structures the error was 0.26 eV (30%) in HSE06-D3(BJ), 0.28 eV (33%) in rev-vdW-DF2, 0.48 eV (56%) in RPBE. Of 5 differences over 0.3 eV between those cases, r²SCAN+rVV10 had the right sign in 3, and was off by 0.45 eV (55%) on average. One reference was measured in supercritical CO₂, and one is our slope through two measured rates. No barrier of a metal precursor, or on a nitride, was checked. As a rough test of energies, one molecule's ligand exchanges in r²SCAN+rVV10 released this share of a whole cycle's measured heat, which includes the film's condensation: 72% for Al₂O₃.", "In 97 random steps of this kind, searched with one potential, a second search with twice the tries found a path more than 0.1 eV lower, or one with no barrier, in 16, where barriers averaged 0.9 eV. Three slower ones hadn't ended, and neither search can find a mechanism that wasn't among its routes.", "On our structures, mostly of non-metals, VASP's single points repeated 133 of r²SCAN+rVV10's barriers to 0.008 eV on average (1% of their mean size), and 159 reaction energies to 0.012 eV (1%). A finer k-mesh moved such values by under 0.01 eV on average (under 1%), and by 0.17 eV at most.", "Energies are electronic ones, extrapolated to no smearing, with no zero-point, thermal or entropy terms and no spin–orbit coupling. They hold for this slab and coverage, and the slab's size wasn't varied for this case."], "doubts": ["Some of these results are doubtful; see the notes after them."], "reacting_bonds": {"site_and_mechanism": "at an OH bonded to one Si, with that group's own hydrogen", "bonds_to_form": ["H99–N117", "Si102–O98"], "bonds_to_break": ["O98–H99"], "bonds_free_to_break_or_stay": ["Si102–N117"]}, "outcome": "One saddle was found on the path.", "values": [{"quantity": "barrier, for a later part of the step", "definition": "The energy of the saddle less that of the path's start.", "eV": {"r²SCAN+rVV10": 0.61, "CCSD(T) on a cluster": 0.54, "HSE06-D3(BJ)": 0.64, "rev-vdW-DF2": 0.69, "RPBE": 0.87, "ωB97M-V": 0.54}, "agreement": "The slab's 4 methods with dispersion span 0.15 eV, or 25% of r²SCAN+rVV10's value.", "zero_point_term_to_add_eV": {"r²SCAN+rVV10": 0.01}}, {"quantity": "saddle's energy from the gas, for a later part of the step", "definition": "The energy of the saddle less that of the reactants apart. It's negative where the saddle lies below the gas's level.", "eV": {"r²SCAN+rVV10": -0.66, "CCSD(T) on a cluster": -0.67, "HSE06-D3(BJ)": -0.68, "rev-vdW-DF2": -0.6, "RPBE": 0.73, "ωB97M-V": -0.68}, "agreement": "The slab's 4 methods with dispersion agree on the sign, and span 0.08 eV, or 12% of r²SCAN+rVV10's value. RPBE, without dispersion, has the opposite sign to r²SCAN+rVV10."}, {"quantity": "reverse barrier, for a part of the step", "definition": "The energy of the saddle less that of the path's end.", "eV": {"r²SCAN+rVV10": 0.91, "CCSD(T) on a cluster": 0.94, "HSE06-D3(BJ)": 0.99, "rev-vdW-DF2": 0.86, "RPBE": 1.07, "ωB97M-V": 0.93}, "agreement": "The slab's 4 methods with dispersion span 0.13 eV, or 14% of r²SCAN+rVV10's value.", "zero_point_term_to_add_eV": {"r²SCAN+rVV10": -0.01}}, {"quantity": "largest rise", "definition": "Each method's own largest rise from one state to a later one, between the reactants and the products, among the states that it calculated. In r²SCAN+rVV10 it's from the path's start to the saddle.", "eV": {"r²SCAN+rVV10": 0.61, "CCSD(T) on a cluster": 0.61, "HSE06-D3(BJ)": 0.64, "rev-vdW-DF2": 0.69, "RPBE": 0.87, "ωB97M-V": 0.62}, "agreement": "The slab's 4 methods with dispersion span 0.08 eV, or 13% of r²SCAN+rVV10's value.", "zero_point_term_to_add_eV": {"r²SCAN+rVV10": 0.01}}, {"quantity": "adsorption energy", "definition": "The energy of the adsorbed complex less that of the reactants apart. It's negative where the gas binds, before it reacts. Only places near the reacting sites were searched.", "eV": {"r²SCAN+rVV10": -1.04, "CCSD(T) on a cluster": -1.03, "HSE06-D3(BJ)": -1.1, "rev-vdW-DF2": -0.97, "RPBE": 0.11, "ωB97M-V": -1.02}, "agreement": "The slab's 4 methods with dispersion agree on the sign, and span 0.13 eV, or 13% of r²SCAN+rVV10's value. RPBE, without dispersion, has the opposite sign to r²SCAN+rVV10."}, {"quantity": "reaction energy", "definition": "The energy of the products apart less that of the reactants apart. It's negative where the step releases energy. The surface after was relaxed from this path's end, and may not be in its lowest form.", "eV": {"r²SCAN+rVV10": -1.03, "CCSD(T) on a cluster": -1.0, "HSE06-D3(BJ)": -1.03, "rev-vdW-DF2": -0.95, "RPBE": -0.86, "ωB97M-V": -1.0}, "agreement": "The slab's 4 methods with dispersion agree on the sign, and span 0.08 eV, or 8% of r²SCAN+rVV10's value. RPBE, without dispersion, has the same sign as r²SCAN+rVV10."}, {"quantity": "reaction energy to the lowest product found", "definition": "The same equation's energy, to the lowest product of a separate search over sites and conformers, which a learned potential proposed and DFT relaxed. No path to that product was calculated. This case's series take this value. Its route or site, before it relaxed: at an OH bonded to one Si, with that group's own hydrogen. In it O92 is bonded to Si71 and Si102; Si102 is bonded to O92, C107, C103 and C111. It's the lower of the two in r²SCAN+rVV10, but in RPBE the product of the plain reaction energy lies lower.", "eV": {"r²SCAN+rVV10": -1.09, "HSE06-D3(BJ)": -1.13, "rev-vdW-DF2": -1.0, "RPBE": -0.72, "ωB97M-V": -1.06}, "agreement": "The slab's 4 methods with dispersion agree on the sign, and span 0.13 eV, or 12% of r²SCAN+rVV10's value. RPBE, without dispersion, has the same sign as r²SCAN+rVV10."}, {"quantity": "reaction energy before anything leaves", "definition": "The energy of the path's end less that of the reactants apart.", "eV": {"r²SCAN+rVV10": -1.57, "CCSD(T) on a cluster": -1.61, "HSE06-D3(BJ)": -1.67, "rev-vdW-DF2": -1.46, "RPBE": -0.34, "ωB97M-V": -1.62}, "agreement": "The slab's 4 methods with dispersion agree on the sign, and span 0.21 eV, or 13% of r²SCAN+rVV10's value. RPBE, without dispersion, has the same sign as r²SCAN+rVV10."}, {"quantity": "desorption energy of what leaves", "definition": "The energy of the products apart less that of the path's end. It includes the surface's relaxation afterwards, and no barrier to it was searched for.", "eV": {"r²SCAN+rVV10": 0.55, "CCSD(T) on a cluster": 0.61, "HSE06-D3(BJ)": 0.64, "rev-vdW-DF2": 0.51, "RPBE": -0.52, "ωB97M-V": 0.62}, "agreement": "The slab's 4 methods with dispersion agree on the sign, and span 0.13 eV, or 24% of r²SCAN+rVV10's value. RPBE, without dispersion, has the opposite sign to r²SCAN+rVV10."}], "notes": ["The search met a form of the surface 0.02 eV below the one that it began from, and energies count from the lower. A state that doesn't share that form may be too high by about as much.", "No rate is given, since the barrier or the vibrations that were calculated don't support one."], "states": {"about": "All of these are r²SCAN+rVV10's, unless a key names another method. An atom's number is its place in the cell, and a bonded neighbour is any atom within about 1.3 times the sum of the covalent radii, which at a saddle can be a mere contact. Energies count from the surface before the step, with any arriving gas far away. An imaginary wavenumber is from DFT's curvature along a direction that the optimiser's model gave, so its size is a lower limit. Stiff vibrations are the harmonic ones above 1300 cm⁻¹, of the atoms around the reacting bonds alone. A slab's gap and edges are those of the whole thin slab at its k-points, surface states and underside included, so they aren't the material's own. Where a molecule has no bound empty level, its LUMO is a state of its box. The dipole is the whole cell's, and is positive where its positive end is on top.", "in_order": [{"state": "the surface before the step", "is": "a minimum", "lengths_Å": {"O98–H99": 0.96}, "stiff_vibrations_per_cm": [3883], "bonded_neighbours_Å": {"O98": "H99 0.96, Si74 1.63", "H99": "O98 0.96"}, "bader_charges_e": {"O98": -1.43, "H99": 0.63}, "gap_eV": {"r²SCAN+rVV10": 6.2, "HSE06-D3(BJ)": 7.32}, "band_edges_from_the_vacuum_eV": {"r²SCAN+rVV10": {"highest_filled": -7.93, "lowest_empty": -1.73}, "HSE06-D3(BJ)": {"highest_filled": -8.87, "lowest_empty": -1.54}}, "dipole_e_Å": -0.34}, {"state": "the arriving gas", "is": "a molecule of SiC₇H₁₉N", "lengths_Å": {"Si102–N117": 1.73}, "bonded_neighbours_Å": {"Si102": "N117 1.73, C111 1.87, C107 1.87, C103 1.88", "N117": "C118 1.45, C116 1.46, Si102 1.73"}, "bader_charges_e": {"Si102": 3.02, "N117": -1.53}, "homo_lumo_gap_eV": {"r²SCAN+rVV10": 4.64, "HSE06-D3(BJ)": 5.0}}, {"state": "the adsorbed complex", "is": "a minimum off the path, the lowest that was found with the gas whole, which may lie at another site", "energy_eV": -1.04, "lengths_Å": {"Si102–N117": 1.77, "N117–H101": 1.68, "Si102–H101": 2.67}, "stiff_vibrations_per_cm": [3440], "bonded_neighbours_Å": {"H101": "O100 1.03", "Si102": "N117 1.77, C111 1.86, C103 1.87, C107 1.88", "N117": "C116 1.48, C118 1.48, Si102 1.77"}, "bader_charges_e": {"H101": 0.63, "Si102": 3.0, "N117": -1.47, "sum over the atoms from the gas": 0.12}, "gap_eV": {"r²SCAN+rVV10": 4.58, "HSE06-D3(BJ)": 5.47}, "dipole_e_Å": -0.08}, {"state": "the path's start", "is": "a minimum", "energy_eV": -1.28, "lengths_Å": {"H99–N117": 1.08, "Si102–O98": 3.38, "O98–H99": 1.57, "Si102–N117": 1.85}, "stiff_vibrations_per_cm": [1442, 1530, 2425], "bonded_neighbours_Å": {"O98": "Si74 1.57", "H99": "N117 1.08", "Si102": "C107 1.85, C103 1.86, C111 1.86, N117 1.85", "N117": "H99 1.08, C116 1.50, C118 1.50, Si102 1.85"}, "bader_charges_e": {"O98": -1.55, "H99": 0.52, "Si102": 2.97, "N117": -1.4, "sum over the atoms from the gas": 0.36}, "gap_eV": {"r²SCAN+rVV10": 5.69, "HSE06-D3(BJ)": 6.72}, "dipole_e_Å": 0.29}, {"state": "the saddle", "is": "a saddle", "energy_eV": -0.66, "lengths_Å": {"H99–N117": 1.02, "Si102–O98": 1.88, "O98–H99": 2.33, "Si102–N117": 2.14}, "angles_deg": {"O98–H99–N117": 89, "Si102–N117–H99": 99, "H99–O98–Si102": 72, "N117–Si102–O98": 77}, "imaginary_wavenumber_per_cm": 72, "stiff_vibrations_per_cm": [1473, 3427], "bonded_neighbours_Å": {"O98": "Si74 1.59, Si102 1.88", "H99": "N117 1.02", "Si102": "C103 1.87, C107 1.90, C111 1.92, O98 1.88, N117 2.14", "N117": "H99 1.02, C116 1.49, C118 1.50, Si102 2.14"}, "bader_charges_e": {"O98": -1.64, "H99": 0.39, "Si102": 2.99, "N117": -1.16}, "gap_eV": {"r²SCAN+rVV10": 4.42, "HSE06-D3(BJ)": 5.26}, "dipole_e_Å": -0.47}, {"state": "the path's end", "is": "a minimum", "energy_eV": -1.57, "lengths_Å": {"H99–N117": 1.02, "Si102–O98": 1.69, "O98–H99": 3.13, "Si102–N117": 3.67}, "stiff_vibrations_per_cm": [1489, 3482], "bonded_neighbours_Å": {"O98": "Si74 1.60, Si102 1.69", "H99": "N117 1.02", "Si102": "O98 1.69, C111 1.85, C103 1.86, C107 1.86", "N117": "H99 1.02, C116 1.46, C118 1.47"}, "bader_charges_e": {"O98": -1.67, "H99": 0.34, "Si102": 3.04, "N117": -1.04}, "gap_eV": {"r²SCAN+rVV10": 3.53, "HSE06-D3(BJ)": 4.48}, "dipole_e_Å": -0.34}, {"state": "the surface after the step", "is": "a minimum", "lengths_Å": {"Si102–O98": 1.69}, "bonded_neighbours_Å": {"O98": "Si74 1.61, Si102 1.69", "Si102": "O98 1.69, C111 1.85, C103 1.86, C107 1.86"}, "bader_charges_e": {"O98": -1.67, "Si102": 3.04}, "gap_eV": {"r²SCAN+rVV10": 6.02, "HSE06-D3(BJ)": 6.9}, "band_edges_from_the_vacuum_eV": {"r²SCAN+rVV10": {"highest_filled": -7.57, "lowest_empty": -1.55}, "HSE06-D3(BJ)": {"highest_filled": -8.24, "lowest_empty": -1.35}}, "dipole_e_Å": -0.21}, {"state": "the leaving gas", "is": "a molecule of C₄H₁₁N", "lengths_Å": {"H99–N117": 1.02}, "stiff_vibrations_per_cm": [1469, 3472], "bonded_neighbours_Å": {"H99": "N117 1.02", "N117": "H99 1.02, C118 1.46, C116 1.46"}, "bader_charges_e": {"H99": 0.33, "N117": -1.04}, "homo_lumo_gap_eV": {"r²SCAN+rVV10": 5.15, "HSE06-D3(BJ)": 5.58}}]}, "structures": {"about": "Positions in Å of the reacting groups and the atoms that hold them, with the vacuum along +z. The slab is periodic in its plane, so two bonded atoms may be printed a cell apart. The minima and saddles are r²SCAN+rVV10's.", "the path's start": "Si74 7.37 1.95 14.88; O98 7.25 2.97 16.07; H99 5.79 3.39 16.46; Si102 5.35 4.17 18.59; C103 6.15 2.59 19.15; H104 6.99 2.34 18.50; H105 5.46 1.74 19.15; H106 6.52 2.71 20.17; C107 6.55 5.58 18.59; H108 7.40 5.38 17.93; H109 6.10 6.53 18.27; H110 6.94 5.72 19.61; C111 3.82 4.51 19.58; H112 3.24 5.37 19.23; H113 4.12 4.71 20.62; H114 3.15 3.64 19.61; C115 3.36 2.61 15.25; C116 3.73 2.93 16.68; N117 4.89 3.87 16.82; C118 4.79 5.10 15.96; C119 3.63 6.01 16.30; H120 2.61 1.82 15.26; H121 2.93 3.46 14.72; H122 4.22 2.24 14.68; H123 2.88 3.37 17.20; H124 4.02 2.02 17.21; H125 5.73 5.63 16.07; H126 4.73 4.76 14.93; H127 2.66 5.52 16.21; H128 3.72 6.42 17.31; H129 3.65 6.85 15.60", "the saddle": "Si74 7.34 1.91 14.85; O98 7.14 2.89 16.09; H99 4.92 2.33 15.69; Si102 6.22 2.97 17.72; C103 6.27 1.13 18.10; H104 7.19 0.67 17.76; H105 5.44 0.58 17.63; H106 6.19 0.98 19.18; C107 7.73 3.92 18.38; H108 8.68 3.51 18.03; H109 7.70 4.97 18.05; H110 7.73 3.94 19.47; C111 5.01 3.66 19.04; H112 4.76 4.72 18.89; H113 5.53 3.60 20.00; H114 4.08 3.11 19.15; C115 2.33 2.36 15.64; C116 3.28 2.70 16.77; N117 4.64 3.09 16.30; C118 4.61 4.31 15.42; C119 4.14 5.57 16.12; H120 1.44 1.87 16.03; H121 2.01 3.24 15.08; H122 2.80 1.66 14.93; H123 2.88 3.50 17.39; H124 3.42 1.83 17.41; H125 5.62 4.44 15.04; H126 3.97 4.09 14.55; H127 3.12 5.48 16.49; H128 4.80 5.84 16.94; H129 4.15 6.38 15.39", "the path's end": "Si74 7.43 1.82 14.85; O98 7.39 2.79 16.13; H99 4.34 2.23 15.69; Si102 7.41 2.60 17.81; C103 6.49 1.04 18.22; H104 6.96 0.16 17.78; H105 5.46 1.09 17.86; H106 6.45 0.89 19.30; C107 9.21 2.46 18.28; H108 9.68 1.59 17.80; H109 9.76 3.35 17.98; H110 9.32 2.35 19.36; C111 6.63 4.11 18.52; H112 7.11 5.02 18.14; H113 6.72 4.12 19.61; H114 5.58 4.14 18.25; C115 1.67 2.98 16.04; C116 2.94 3.11 16.88; N117 4.20 3.14 16.13; C118 4.29 4.18 15.10; C119 4.19 5.58 15.68; H120 0.80 2.98 16.70; H121 1.54 3.81 15.35; H122 1.69 2.05 15.46; H123 2.88 4.02 17.48; H124 3.01 2.28 17.58; H125 5.26 4.06 14.61; H126 3.53 4.06 14.31; H127 3.20 5.78 16.10; H128 4.93 5.73 16.46; H129 4.37 6.32 14.90"}, "notes_on_the_results": {"doubts": ["At the path's start O98–H99 parted already. No saddle was located for that, and one may lie higher.", "The barrier counts from the path's start, in which a bond has already changed, and which lies 0.23 eV below the whole adsorbed gas."]}, "run_times": ["search for the step's paths with the learned potential PET-MAD and D3(BJ) (129 atoms): 5,516 s on 16 vCPUs (Intel Xeon).", "first guesses at the step's saddles with the learned potential PET-MAD and D3(BJ) (129 atoms): 703 s on 16 vCPUs (AMD EPYC).", "searches for saddles and their ends with a learned potential, and not DFT, 3 runs (129 atoms): 51 to 424 s each on one shared H100.", "turning groups about their bonds, with no energies: 2 s on 4 vCPUs (AMD EPYC).", "relaxations with a learned potential, and not DFT, 2 runs (113 to 129 atoms): 19 to 46 s each on one shared H100.", "checks of the proposed structures with the learned potential PET-MAD and D3(BJ), 2 runs (129 atoms): 90 to 370 s each on 8 vCPUs (AMD EPYC).", "r²SCAN+rVV10 relaxation in our DFT code, with the learned potential PET-MAD choosing the steps, 12 runs (101 to 129 atoms): 30 to 132 s each on 16 vCPUs (AMD EPYC, Intel Xeon).", "r²SCAN+rVV10 single point in our DFT code, with a search for lower electronic states, 15 runs (101 to 129 atoms): 40 to 100 s each on 16 vCPUs (AMD EPYC).", "r²SCAN+rVV10 relaxation of a molecule in our DFT code, with the learned potential PET-MAD choosing the steps, 3 runs (16 to 28 atoms): 35 to 74 s each on 8 vCPUs (AMD EPYC).", "r²SCAN+rVV10 single point of a molecule in our DFT code, with a search for lower electronic states, 3 runs (16 to 28 atoms): 33 to 57 s each on 8 vCPUs (AMD EPYC).", "r²SCAN+rVV10 search for saddles and their ends in our DFT code, with the learned potential PET-MAD choosing the steps (129 atoms): 1,840 s on 16 vCPUs (AMD EPYC).", "search for the lowest product with the learned potential PET-MAD and D3(BJ) (129 atoms): 605 s on 16 vCPUs (Intel Xeon).", "rev-vdW-DF2 single point in our DFT code, with a search for lower electronic states, 3 runs (101 to 129 atoms): 33 to 61 s each on 16 vCPUs (AMD EPYC).", "RPBE single point in our DFT code, with a search for lower electronic states, 3 runs (101 to 129 atoms): 24 to 104 s each on 16 vCPUs (AMD EPYC, Intel Xeon).", "HSE06-D3(BJ) single point in our DFT code, with a search for lower electronic states, 3 runs (101 to 129 atoms): 14 to 20 s each on one H200.", "ωB97M-V single point in our DFT code, with a search for lower electronic states, 3 runs (101 to 129 atoms): 24 to 29 s each on one H200.", "rev-vdW-DF2 single point of a molecule in our DFT code, with a search for lower electronic states, 2 runs (16 to 28 atoms): 27 to 60 s each on 8 vCPUs (AMD EPYC).", "RPBE single point of a molecule in our DFT code, with a search for lower electronic states, 2 runs (16 to 28 atoms): 23 to 25 s each on 8 vCPUs (AMD EPYC).", "HSE06-D3(BJ) single point of a molecule in our DFT code, with a search for lower electronic states (28 atoms): 13 s on one H200.", "ωB97M-V single point of a molecule in our DFT code, with a search for lower electronic states (28 atoms): 16 s on one H200.", "HSE06-D3(BJ) single point of a molecule in our DFT code, with a search for lower electronic states (16 atoms): 36 s on 8 vCPUs (AMD EPYC).", "ωB97M-V single point of a molecule in our DFT code, with a search for lower electronic states (16 atoms): 112 s on 8 vCPUs (AMD EPYC).", "rev-vdW-DF2 single points on 4 structures in our DFT code, with a search for lower electronic states (129 atoms): 175 s on 16 vCPUs (AMD EPYC).", "RPBE single points on 4 structures in our DFT code, with a search for lower electronic states (129 atoms): 140 s on 16 vCPUs (AMD EPYC).", "HSE06-D3(BJ) single points on 4 structures in our DFT code, with a search for lower electronic states (129 atoms): 64 s on one H200.", "ωB97M-V single points on 4 structures in our DFT code, with a search for lower electronic states (129 atoms): 116 s on one H200.", "r²SCAN+rVV10 force constants by finite differences in our DFT code, 6 runs (101 to 129 atoms): 170 to 739 s each on 16 vCPUs (AMD EPYC, Intel Xeon).", "r²SCAN+rVV10 force constants by finite differences in our DFT code, 2 runs (16 to 28 atoms): 183 to 618 s each on 8 vCPUs (AMD EPYC).", "single points of a molecule or a capped cluster in HSE06-D3(BJ), ωB97M-V, r²SCAN+rVV10, in a triple-zeta basis, in our DFT code, 8 runs (6 to 34 atoms): 6 to 46 s each on 8 vCPUs (AMD EPYC).", "CCSD(T) of a molecule or a capped cluster in a triple-zeta basis, with MP2 in a quadruple-zeta one, in our DFT code, 2 runs (6 to 16 atoms): 11 to 46 s each on 8 vCPUs (AMD EPYC).", "CCSD(T) of a molecule or a capped cluster in a triple-zeta basis, with MP2 in a quadruple-zeta one, in our DFT code, 2 runs (18 to 28 atoms): 129 to 304 s each on 16 vCPUs (AMD EPYC, Intel Xeon).", "CCSD(T) of a molecule or a capped cluster in a triple-zeta basis, with MP2 in a quadruple-zeta one, in our DFT code, 4 runs (34 atoms): 210 to 358 s each on 32 vCPUs (AMD EPYC)."]}